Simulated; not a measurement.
{"formula": "Rb2Pb(SeO3)2", "space_group": "R-3m", "property": "effective masses", "method": {"name": "r²SCAN without spin–orbit coupling or phonons, as the bare bands' conductivity masses, averaged over each edge's carriers at 300 K", "program": "The DFT code and BoltzTraP2 26.3.1"}, "notes": ["A carrier's mass is the harmonic mean over directions.", "The distance to the next band is the least at one k-point, among the states within 0.1 eV of the edge.", "Spin–orbit coupling on its heavy atoms can change the masses markedly.", "Coordinates of k are in the reciprocal axes of the conventional cell.", "The remaining notes are on the crystal's structure and ground state.", "The gap in r²SCAN is typically 20 to 30% too narrow, by our tests.", "With spin–orbit coupling a gap in r²SCAN is usually too narrow, so it needn't be nearer the real one than the gap without."], "caution": "Some of these results are doubtful; see the notes after them.", "structure": {"cell": {"a": 5.963, "c": 20.373}, "sites": [["Rb", "6c", 0, 0, 0.198], ["Pb", "3a", 0, 0, 0], ["Se", "6c", 0, 0, 0.3828], ["O", "18h", 0.1496, 0.8504, 0.5826]], "relaxed_in": "r²SCAN", "starting_structure": "a calculated one, made by putting other elements into a structure from the Materials Project or the Crystallography Open Database and relaxing it with the learned potential PET-OMat"}, "values": {"electron_mass_mₑ": 0.47, "electron_masses_by_direction_mₑ": {"in the ab plane": 0.4, "along c": 0.71}, "electron_density_of_states_mass_mₑ": 0.48, "effective_density_of_conduction_states_at_300_K_per_cm3": 8.2e+18, "conduction_bottom_at": "zone-boundary point k = (0, 0, 1.5)", "distance_to_the_next_conduction_band_eV": 0.81, "hole_mass_mₑ": 3.4, "hole_masses_by_direction_mₑ": {"in the ab plane": 2.4, "along c": 14}, "hole_density_of_states_mass_mₑ": 10, "effective_density_of_valence_states_at_300_K_per_cm3": 8.1e+20, "valence_top_at": "near k = (0.29, 0.38, 0.69)", "distance_to_the_next_valence_band_eV": 0.56}, "ground_state": {"method": "r²SCAN", "program": "dft", "energy_above_hull_meV_per_atom": 0, "magnetic_order": "none"}, "notes_on_the_results": {"on_the_method": {"known_error": "We have no test on bands as narrow as its holes', whose masses depend strongly on the functional, and whose real carriers often hop as small polarons."}}, "run_times": {"this_property": ["r²SCAN single point with band energies, 3 runs (11 atoms, 4×4×4 k-mesh): from 5 s (bands at 22 k-points) to 7 s (bands at 1 k-point) on 4 vCPUs, summing to 18 s.", "r²SCAN single point with band energies, 4 runs (11 atoms, 4×4×4 k-mesh): from 5 s (bands at 205 k-points) to 17 s (bands at 320 k-points) on 16 vCPUs, summing to 39 s.", "BoltzTraP2, band interpolation and Boltzmann transport (11 atoms, 2 bands, 475 irreducible k-points): 15 s on 4 vCPUs (AMD EPYC).", "Together these used 13 vCPU-minutes."]}}